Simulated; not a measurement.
{"material": "Na on BeTe(001)", "family": "semiconductors under one contact", "design": {"semiconductor": "BeTe", "face": "(001)", "contact": "Na"}, "name": "Na on BeTe(001)", "semiconductor": "BeTe", "semiconductor_face": "(001)", "contact": "Na", "contact_structure": "bcc", "contact_space_group": "Im-3m", "spin": "none, so any magnetic order is left out", "terminating_element": null, "segregated_element": null, "method": "Periodic cells of alternating semiconductor and contact, each with two interfaces and its own orientation of the contact, which takes the strain. The learned potential PET-MAD chose each cell's endings and arrangement. Our DFT code then relaxed all but the semiconductor's middle in r²SCAN (PAW, 480 eV). A barrier joins r²SCAN's Fermi level to the bulk's HSE06 band edges through the electrostatic potential in that middle, with spin–orbit coupling in the valence edge. It and the interface energy are means of the cell's two interfaces. The interface energy is against the bulk semiconductor and the strained contact, whose strain energy is the learned potential's, at the chemical potentials given, which are in the middle of any range that is left free, and against the pure element for any added atoms. That with no reservoir has each cell at the potentials that favour it least, of those that the two crystals allow. A relaxation has settled once its forces are under 0.12 eV/Å and the next step promises under 0.03 eV, or once they are under 0.35 eV/Å and two steps have gained under 0.03 eV.", "check_against_measurements": {"summary": "The calculated electron barriers were compared with 84 published values, for cleanly laid metals and a few silicides on 16 semiconductors, and their difference between two semiconductors under one contact was 0.42 eV off (root mean square), or 0.38 eV without two partly finished cases. Diamond, SiC, GaN and ZnO were then set aside, as their barriers had been 0.6 to 1.2 eV off in separate checks of changing the contact, and on the other eleven it was 0.30 eV off, against 0.58 eV for predicting none, with barriers that were 0.16 eV too low on average, and nearly 0.4 eV on ZnS, ZnTe and CdTe. The difference between two contacts on one III–V crystal was worse than predicting none, and so was that between two nitrides or other such compounds on Si or Ge. On Ge, counting a later comparison, six of the seven contacts that were calculated under 0.35 eV measure 0.49 to 0.60. The ordered alloys, InAs, GaSb, AlSb, AlP, BP, BAs, BeTe, CdSe, the polar faces of CdS, compound contacts on any of these but Si and Ge, hole barriers, interface energies and the effect of changing the face are unchecked.", "properties": {"electron barrier": {"bar": "missed, with an error in a change of 0.42 eV, against a bar of 0.40 and 1.50 for predicting no change, once two partly finished cases are counted", "least_change_taken_as_resolved": "0.45 eV"}}, "failed": {"a barrier's change between two contacts on one III–V crystal": "an error in a change of 0.22 eV, against a bar of 0.40 and 0.17 for predicting no change", "a barrier's change between two nitrides or other such compounds on Si or Ge": "an error in a change of 0.36 eV, against a bar of 0.40 and 0.26 for predicting no change"}}, "notes": ["every interface is clean and at 0 K; the search lets the outer 3 to 4 Å of each crystal mix, which for a reactive metal can take up most or all of the contact, as that may be only 11 Å thick", "the search is short and can miss the lowest arrangement, and the barriers have no image lowering or band bending", "the k-mesh is shifted to leave out the zone's centre, so states at a band's very edge aren't sampled; a negative barrier means that the Fermi level lies in the band, and its size is rough", "VASP supplied the band edges' small steps from the k-mesh to the true extrema, and the spin–orbit shift"], "caution": "Some of these results are doubtful; see the notes after them.", "electron_barrier_eV": 1.14, "hole_barrier_eV": 1.27, "hse06_band_gap_eV": 2.41, "interface_energy_J_per_m2": -1.8, "interface_energy_with_no_reservoir_J_per_m2": -1.39, "values_are": "means over the cells", "cells_without_a_result": 0, "barrier_standard_error_eV": 0.28, "barrier_standard_error_is": "from these cells' scatter", "chemical_potentials_against_the_elements_eV": {"Be": -0.47, "Te": -0.47, "Na": 0.0}, "cells": [{"contact_face": "(211)", "contact_strains_percent": [3.2, -5.2], "area_angstrom2": 64.1, "formula": "Be32Na24Te40", "electron_barrier_eV": 1.85, "hole_barrier_eV": 0.55, "interface_energy_J_per_m2": -2.03, "rough_electron_barriers_at_the_semiconductors_upper_and_lower_faces_from_the_field_in_its_middle_eV": [1.67, 2.04], "k_mesh": [6, 2, 1], "largest_force_eV_per_angstrom": 0.082, "relaxation_settled": true, "thickest_mixed_layer_angstrom": 3.5, "contact_atoms": 24, "contact_atoms_over_3.6_angstrom_from_the_semiconductors": 1, "structure_from_the_learned_potential": {"lattice_angstrom": [[4.002, 4.002, 0.0], [-8.005, 8.005, 0.0], [-2.872, 4.573, 39.097]], "species": ["Te", "Te", "Na", "Na", "Na", "Na", "Na", "Na", "Te", "Te", "Te", "Te", "Be", "Be", "Be", "Be", "Te", "Te", "Te", "Te", "Be", "Be", "Be", "Be", "Te", "Te", "Te", "Te", "Be", "Be", "Be", "Be", "Te", "Te", "Te", "Te", "Be", "Be", "Be", "Be", "Te", "Te", "Te", "Te", "Be", "Be", "Be", "Be", "Te", "Te", "Te", "Te", "Be", "Be", "Be", "Be", "Te", "Te", "Te", "Te", "Be", "Be", "Be", "Be", "Te", "Te", "Te", "Te", "Be", "Be", "Be", "Be", "Te", "Te", "Te", "Te", "Na", "Na", "Na", "Na", "Na", "Na", "Te", "Te", "Na", "Na", "Na", "Na", "Na", "Na", "Na", "Na", "Na", "Na", "Na", "Na"], "cartesian_positions_angstrom": [[-2.397, 4.254, -15.645], [2.377, 3.729, -15.608], [-0.163, 2.207, -14.624], [0.182, 5.768, -14.591], [-2.132, 4.075, -12.441], [-5.977, 8.005, -12.318], [-2.019, 8.015, -12.298], [2.13, 3.939, -12.424], [0.002, 5.967, -11.422], [0.004, 2.042, -11.427], [-4.024, 6.011, -11.316], [-3.973, 10.005, -11.319], [-1.995, 2.004, -9.96], [-2.016, 5.998, -9.912], [-5.983, 10.016, -9.915], [-6.002, 6.006, -9.854], [-1.994, 3.99, -8.506], [2.004, 4.018, -8.507], [-1.988, 7.99, -8.47], [-6.012, 8.024, -8.474], [0.004, 4.005, -7.089], [-4.003, 8.006, -7.072], [-3.99, 3.996, -7.073], [3.997, 4.013, -7.072], [-0.001, 2.011, -5.658], [0.003, 5.997, -5.659], [-4.001, 6.001, -5.658], [-4.002, 10.009, -5.657], [-6.004, 6.004, -4.245], [2.001, 2.001, -4.245], [2.001, 6.004, -4.245], [-2.001, 6.004, -4.245], [-6.004, 8.005, -2.83], [2.001, 4.002, -2.83], [-2.001, 4.002, -2.83], [-2.001, 8.005, -2.83], [0.0, 8.005, -1.415], [-4.002, 8.005, -1.415], [0.0, 0.0, -1.415], [0.0, 4.002, -1.415], [-4.002, 6.004, 0.0], [-4.002, 10.006, 0.0], [0.0, 2.001, 0.0], [0.0, 6.004, 0.0], [2.001, 6.004, 1.415], [-2.001, 6.004, 1.415], [-2.001, 10.006, 1.415], [2.001, 2.001, 1.415], [-2.001, 4.002, 2.83], [-2.001, 8.005, 2.83], [-6.004, 8.005, 2.83], [2.001, 4.002, 2.83], [0.0, 0.0, 4.245], [0.0, 4.002, 4.245], [-4.002, 4.002, 4.245], [-4.002, 8.005, 4.245], [-0.002, 2.0, 5.661], [-0.002, 6.002, 5.66], [-4.003, 6.003, 5.662], [-4.003, 10.005, 5.661], [-2.006, 2.004, 7.075], [-2.002, 5.996, 7.077], [-6.005, 10.002, 7.076], [-6.007, 6.008, 7.075], [1.999, 4.001, 8.483], [-2.006, 8.003, 8.481], [-2.005, 3.997, 8.502], [-6.007, 8.004, 8.501], [0.019, 3.959, 9.907], [-4.032, 4.04, 9.904], [-0.027, 0.043, 9.908], [-3.984, 7.962, 9.905], [-0.012, 5.992, 11.376], [0.003, 2.001, 11.4], [-4.008, 10.009, 11.375], [-4.005, 5.998, 11.389], [-2.015, 3.985, 12.15], [-5.997, 8.004, 12.155], [2.003, 4.018, 12.492], [-2.006, 8.009, 12.466], [-0.11, 5.928, 14.498], [-3.977, 10.062, 14.488], [2.073, 4.123, 15.755], [-2.014, 8.016, 15.683], [0.912, 1.258, 16.732], [-1.781, 3.253, 16.943], [-4.246, 6.241, 16.824], [1.851, 4.037, 18.828], [-1.055, 6.692, 18.421], [-3.441, 9.537, 18.133], [-1.077, 2.886, 20.41], [-3.762, 5.421, 20.586], [-6.248, 8.388, 20.382], [-0.14, 5.871, 21.834], [-2.878, 8.686, 21.541], [2.566, 3.532, 22.195]]}, "structure_relaxed_in_r2scan": {"lattice_angstrom": [[4.002, 4.002, 0.0], [-8.005, 8.005, 0.0], [-2.792, 4.626, 39.168]], "species": ["Te", "Te", "Na", "Na", "Na", "Na", "Na", "Na", "Te", "Te", "Te", "Te", "Be", "Be", "Be", "Be", "Te", "Te", "Te", "Te", "Be", "Be", "Be", "Be", "Te", "Te", "Te", "Te", "Be", "Be", "Be", "Be", "Te", "Te", "Te", "Te", "Be", "Be", "Be", "Be", "Te", "Te", "Te", "Te", "Be", "Be", "Be", "Be", "Te", "Te", "Te", "Te", "Be", "Be", "Be", "Be", "Te", "Te", "Te", "Te", "Be", "Be", "Be", "Be", "Te", "Te", "Te", "Te", "Be", "Be", "Be", "Be", "Te", "Te", "Te", "Te", "Na", "Na", "Na", "Na", "Na", "Na", "Te", "Te", "Na", "Na", "Na", "Na", "Na", "Na", "Na", "Na", "Na", "Na", "Na", "Na"], "cartesian_positions_angstrom": [[-2.408, 4.287, -15.634], [2.386, 3.734, -15.591], [-0.158, 2.21, -14.623], [0.17, 5.787, -14.613], [-2.121, 4.076, -12.447], [-5.964, 7.996, -12.401], [-2.011, 8.02, -12.339], [2.127, 3.935, -12.436], [0.003, 5.974, -11.405], [0.01, 2.03, -11.408], [-4.022, 6.018, -11.301], [-3.966, 10.003, -11.307], [-1.993, 2.003, -9.94], [-2.011, 6.002, -9.899], [-5.98, 10.008, -9.906], [-5.999, 6.01, -9.848], [-1.996, 3.994, -8.496], [2.0, 4.013, -8.498], [-1.989, 7.994, -8.462], [-6.008, 8.022, -8.46], [0.003, 4.003, -7.083], [-3.999, 8.007, -7.066], [-3.993, 3.996, -7.07], [3.997, 4.011, -7.073], [-0.001, 2.006, -5.654], [0.002, 5.999, -5.654], [-4.0, 6.002, -5.652], [-4.003, 10.012, -5.652], [-6.004, 6.004, -4.245], [2.001, 2.001, -4.245], [2.001, 6.004, -4.245], [-2.001, 6.004, -4.245], [-6.004, 8.005, -2.83], [2.001, 4.002, -2.83], [-2.001, 4.002, -2.83], [-2.001, 8.005, -2.83], [0.0, 8.005, -1.415], [-4.002, 8.005, -1.415], [0.0, 0.0, -1.415], [0.0, 4.002, -1.415], [-4.002, 6.004, 0.0], [-4.002, 10.006, 0.0], [0.0, 2.001, 0.0], [0.0, 6.004, 0.0], [2.001, 6.004, 1.415], [-2.001, 6.004, 1.415], [-2.001, 10.006, 1.415], [2.001, 2.001, 1.415], [-2.001, 4.002, 2.83], [-2.001, 8.005, 2.83], [-6.004, 8.005, 2.83], [2.001, 4.002, 2.83], [0.0, 0.0, 4.245], [0.0, 4.002, 4.245], [-4.002, 4.002, 4.245], [-4.002, 8.005, 4.245], [-0.001, 2.001, 5.656], [-0.003, 6.003, 5.66], [-4.004, 6.003, 5.656], [-4.004, 10.006, 5.659], [-2.003, 2.004, 7.063], [-2.005, 5.998, 7.065], [-6.006, 10.003, 7.064], [-6.006, 6.007, 7.064], [1.996, 4.004, 8.469], [-2.003, 8.004, 8.468], [-2.006, 3.999, 8.486], [-6.006, 8.004, 8.484], [0.017, 3.973, 9.888], [-4.03, 4.027, 9.887], [-0.026, 0.032, 9.883], [-3.983, 7.974, 9.883], [-0.017, 5.997, 11.367], [0.002, 2.003, 11.347], [-4.008, 10.011, 11.351], [-4.004, 6.001, 11.346], [-2.017, 3.979, 12.19], [-5.999, 8.003, 12.172], [1.996, 4.021, 12.491], [-2.01, 8.013, 12.48], [-0.137, 5.932, 14.574], [-3.995, 10.068, 14.506], [2.075, 4.105, 15.655], [-2.074, 8.046, 15.642], [0.843, 1.292, 16.784], [-1.715, 3.221, 17.028], [-4.162, 6.122, 16.83], [1.863, 4.048, 18.79], [-1.088, 6.7, 18.445], [-3.398, 9.491, 18.202], [-1.012, 2.887, 20.39], [-3.744, 5.368, 20.587], [-6.246, 8.425, 20.453], [-0.163, 5.922, 21.91], [-2.828, 8.63, 21.592], [2.466, 3.586, 22.292]]}}, {"contact_face": "(100)", "contact_strains_percent": [-5.2, -5.2], "area_angstrom2": 80.1, "formula": "Be40Na27Te48", "electron_barrier_eV": 1.1, "hole_barrier_eV": 1.31, "interface_energy_J_per_m2": -1.78, "rough_electron_barriers_at_the_semiconductors_upper_and_lower_faces_from_the_field_in_its_middle_eV": [0.52, 1.68], "depth_of_the_deepest_atom_whose_bonding_differs_from_the_bulks_angstrom": 5.7, "k_mesh": [4, 4, 1], "largest_force_eV_per_angstrom": 0.086, "relaxation_settled": true, "thickest_mixed_layer_angstrom": 6.5, "contact_atoms": 27, "contact_atoms_over_3.6_angstrom_from_the_semiconductors": 0, "structure_from_the_learned_potential": {"lattice_angstrom": [[4.002, 8.005, 0.0], [-8.005, 4.002, 0.0], [1.486, 3.44, 36.01]], "species": ["Te", "Te", "Na", "Na", "Na", "Na", "Na", "Te", "Te", "Te", "Na", "Be", "Te", "Na", "Na", "Na", "Be", "Be", "Be", "Be", "Te", "Te", "Te", "Te", "Te", "Be", "Be", "Be", "Be", "Be", "Te", "Te", "Te", "Te", "Te", "Be", "Be", "Be", "Be", "Be", "Te", "Te", "Te", "Te", "Te", "Be", "Be", "Be", "Be", "Be", "Te", "Te", "Te", "Te", "Te", "Be", "Be", "Be", "Be", "Be", "Te", "Te", "Te", "Te", "Te", "Be", "Be", "Be", "Be", "Be", "Te", "Te", "Te", "Te", "Te", "Be", "Be", "Be", "Be", "Be", "Te", "Te", "Te", "Te", "Te", "Be", "Be", "Be", "Be", "Be", "Na", "Te", "Te", "Na", "Te", "Te", "Na", "Na", "Na", "Na", "Te", "Na", "Na", "Te", "Te", "Na", "Na", "Na", "Na", "Na", "Na", "Na", "Na", "Na", "Na"], "cartesian_positions_angstrom": [[3.776, 8.476, -16.486], [-0.013, 5.22, -15.91], [-1.194, 10.226, -14.763], [-6.355, 7.44, -13.466], [1.592, 6.876, -13.834], [-1.765, 4.452, -13.327], [-3.565, 12.102, -13.548], [-4.707, 4.695, -12.822], [-3.754, 9.014, -13.569], [-2.058, 1.602, -12.363], [-1.323, 8.117, -11.807], [-4.126, 2.762, -11.494], [0.21, 5.558, -11.462], [-4.093, 5.881, -10.046], [0.165, 2.196, -9.957], [-4.233, 9.989, -10.444], [-2.856, 1.87, -9.973], [-1.09, 10.065, -9.649], [-0.994, 5.836, -9.292], [1.089, 5.907, -9.208], [-6.086, 3.946, -8.582], [-2.18, 3.871, -8.616], [-1.929, 8.006, -8.574], [-5.77, 7.947, -8.567], [1.929, 8.048, -8.524], [0.044, 4.718, -7.664], [-4.095, 4.02, -7.065], [-8.001, 4.044, -6.988], [-3.938, 8.026, -7.01], [0.017, 8.091, -6.97], [-0.02, 10.071, -5.637], [-3.982, 6.007, -5.671], [-4.0, 10.014, -5.655], [0.002, 2.067, -5.706], [0.0, 6.055, -5.66], [2.001, 6.004, -4.245], [-2.001, 2.001, -4.245], [-2.001, 6.004, -4.245], [-2.001, 10.006, -4.245], [-6.004, 6.004, -4.245], [2.001, 8.005, -2.83], [-2.001, 4.002, -2.83], [-2.001, 8.005, -2.83], [-6.004, 4.002, -2.83], [-6.004, 8.005, -2.83], [-4.002, 8.005, -1.415], [0.0, 0.0, -1.415], [0.0, 4.002, -1.415], [0.0, 8.005, -1.415], [-4.002, 4.002, -1.415], [-4.002, 10.006, 0.0], [0.0, 2.001, 0.0], [0.0, 6.004, 0.0], [0.0, 10.006, 0.0], [-4.002, 6.004, 0.0], [-2.001, 6.004, 1.415], [-2.001, 10.006, 1.415], [-6.004, 6.004, 1.415], [2.001, 6.004, 1.415], [-2.001, 2.001, 1.415], [-2.001, 8.005, 2.83], [-6.004, 4.002, 2.83], [-6.004, 8.005, 2.83], [2.001, 8.005, 2.83], [-2.001, 4.002, 2.83], [0.0, 4.002, 4.245], [0.0, 8.005, 4.245], [-4.002, 4.002, 4.245], [-4.002, 8.005, 4.245], [4.002, 8.005, 4.245], [0.014, 6.003, 5.675], [0.001, 10.008, 5.678], [-4.022, 6.004, 5.684], [-3.99, 9.997, 5.691], [-0.009, 2.002, 5.679], [-2.017, 2.003, 7.042], [-2.001, 6.027, 7.029], [-1.975, 10.002, 7.06], [-6.028, 6.05, 7.075], [2.01, 5.938, 7.064], [-6.053, 4.008, 8.505], [-1.947, 4.006, 8.521], [2.021, 7.982, 8.493], [1.981, 3.997, 8.571], [-2.022, 8.014, 8.53], [-3.992, 4.719, 9.467], [-0.014, 7.322, 9.566], [-4.03, 8.034, 9.985], [3.942, 8.006, 10.041], [0.023, 4.012, 10.067], [-3.019, 1.87, 10.747], [-3.983, 5.998, 11.421], [-3.99, 10.012, 11.473], [-5.602, 3.536, 11.574], [0.08, 6.065, 11.539], [-0.095, 1.986, 11.566], [-1.977, 7.989, 12.65], [-5.931, 8.087, 12.678], [2.173, 8.039, 13.452], [-1.958, 4.186, 12.997], [-4.167, 2.259, 13.966], [-5.934, 5.206, 14.041], [-3.085, 10.046, 14.895], [-4.54, 7.52, 15.457], [-0.136, 0.497, 16.251], [-4.915, 4.619, 17.06], [0.624, 3.458, 16.524], [-1.75, 6.328, 16.184], [-5.641, 10.304, 17.832], [0.82, 9.263, 16.804], [-1.888, 3.554, 18.927], [-3.821, 7.528, 18.524], [-0.514, 6.391, 19.688], [-1.27, 10.204, 20.448], [0.528, 0.93, 19.443]]}, "structure_relaxed_in_r2scan": {"lattice_angstrom": [[4.002, 8.005, 0.0], [-8.005, 4.002, 0.0], [1.615, 3.36, 36.169]], "species": ["Te", "Te", "Na", "Na", "Na", "Na", "Na", "Te", "Te", "Te", "Na", "Be", "Te", "Na", "Na", "Na", "Be", "Be", "Be", "Be", "Te", "Te", "Te", "Te", "Te", "Be", "Be", "Be", "Be", "Be", "Te", "Te", "Te", "Te", "Te", "Be", "Be", "Be", "Be", "Be", "Te", "Te", "Te", "Te", "Te", "Be", "Be", "Be", "Be", "Be", "Te", "Te", "Te", "Te", "Te", "Be", "Be", "Be", "Be", "Be", "Te", "Te", "Te", "Te", "Te", "Be", "Be", "Be", "Be", "Be", "Te", "Te", "Te", "Te", "Te", "Be", "Be", "Be", "Be", "Be", "Te", "Te", "Te", "Te", "Te", "Be", "Be", "Be", "Be", "Be", "Na", "Te", "Te", "Na", "Te", "Te", "Na", "Na", "Na", "Na", "Te", "Na", "Na", "Te", "Te", "Na", "Na", "Na", "Na", "Na", "Na", "Na", "Na", "Na", "Na"], "cartesian_positions_angstrom": [[3.665, 8.568, -16.566], [-0.014, 5.21, -15.886], [-1.116, 10.266, -14.668], [-6.358, 7.468, -13.596], [1.562, 6.932, -13.887], [-1.827, 4.492, -13.352], [-3.588, 12.143, -13.632], [-4.776, 4.742, -12.758], [-3.765, 9.024, -13.695], [-2.104, 1.646, -12.327], [-1.467, 8.106, -11.843], [-4.282, 2.701, -11.498], [0.195, 5.626, -11.486], [-4.067, 5.837, -10.021], [0.182, 2.178, -10.028], [-4.199, 9.972, -10.593], [-2.898, 1.936, -9.952], [-1.175, 10.058, -9.702], [-0.978, 5.888, -9.323], [1.1, 5.97, -9.258], [-6.055, 3.969, -8.52], [-2.116, 3.898, -8.573], [-1.901, 8.025, -8.52], [-5.786, 7.97, -8.601], [1.937, 8.093, -8.502], [0.068, 4.844, -7.759], [-4.068, 4.04, -7.056], [-7.988, 4.044, -6.995], [-3.952, 8.039, -7.046], [0.031, 8.091, -6.956], [-0.011, 10.081, -5.617], [-3.984, 6.03, -5.664], [-4.006, 10.01, -5.653], [0.006, 2.027, -5.645], [0.009, 6.051, -5.656], [2.001, 6.004, -4.245], [-2.001, 2.001, -4.245], [-2.001, 6.004, -4.245], [-2.001, 10.006, -4.245], [-6.004, 6.004, -4.245], [2.001, 8.005, -2.83], [-2.001, 4.002, -2.83], [-2.001, 8.005, -2.83], [-6.004, 4.002, -2.83], [-6.004, 8.005, -2.83], [-4.002, 8.005, -1.415], [0.0, 0.0, -1.415], [0.0, 4.002, -1.415], [0.0, 8.005, -1.415], [-4.002, 4.002, -1.415], [-4.002, 10.006, 0.0], [0.0, 2.001, 0.0], [0.0, 6.004, 0.0], [0.0, 10.006, 0.0], [-4.002, 6.004, 0.0], [-2.001, 6.004, 1.415], [-2.001, 10.006, 1.415], [-6.004, 6.004, 1.415], [2.001, 6.004, 1.415], [-2.001, 2.001, 1.415], [-2.001, 8.005, 2.83], [-6.004, 4.002, 2.83], [-6.004, 8.005, 2.83], [2.001, 8.005, 2.83], [-2.001, 4.002, 2.83], [0.0, 4.002, 4.245], [0.0, 8.005, 4.245], [-4.002, 4.002, 4.245], [-4.002, 8.005, 4.245], [4.002, 8.005, 4.245], [0.003, 6.009, 5.654], [-0.009, 10.012, 5.664], [-4.024, 6.002, 5.663], [-4.006, 10.0, 5.667], [-0.013, 2.006, 5.657], [-2.016, 2.011, 7.05], [-2.009, 6.02, 7.033], [-2.002, 10.009, 7.065], [-6.034, 6.042, 7.076], [1.996, 5.957, 7.069], [-6.067, 4.02, 8.479], [-1.95, 4.012, 8.482], [2.005, 8.001, 8.47], [1.964, 4.003, 8.541], [-2.057, 8.008, 8.479], [-3.99, 4.53, 9.55], [-0.045, 7.443, 9.579], [-4.043, 8.026, 9.97], [3.929, 8.013, 10.018], [-0.005, 4.022, 10.054], [-3.044, 1.821, 10.968], [-4.023, 6.004, 11.372], [-4.019, 10.011, 11.404], [-5.603, 3.488, 11.648], [0.019, 6.079, 11.468], [-0.111, 1.995, 11.528], [-2.057, 7.991, 12.834], [-5.967, 8.188, 12.806], [2.116, 7.999, 13.667], [-1.998, 4.294, 13.203], [-4.2, 2.3, 14.073], [-6.074, 5.186, 14.039], [-2.889, 9.937, 15.518], [-4.381, 7.35, 15.374], [-0.142, 0.557, 16.274], [-4.774, 4.435, 16.887], [0.727, 3.55, 16.544], [-1.518, 6.366, 16.175], [-5.62, 10.382, 17.958], [0.75, 9.167, 16.904], [-1.863, 3.482, 18.996], [-3.862, 7.349, 18.509], [-0.487, 6.449, 19.578], [-1.102, 10.25, 20.28], [0.671, 0.91, 19.455]]}}, {"contact_face": "(100)", "contact_strains_percent": [6.0, 6.0], "area_angstrom2": 80.1, "formula": "Be40Na25Te49", "electron_barrier_eV": 1.1, "hole_barrier_eV": 1.31, "interface_energy_J_per_m2": -1.8, "rough_electron_barriers_at_the_semiconductors_upper_and_lower_faces_from_the_field_in_its_middle_eV": [0.95, 1.26], "depth_of_the_deepest_atom_whose_bonding_differs_from_the_bulks_angstrom": 4.3, "k_mesh": [4, 4, 1], "largest_force_eV_per_angstrom": 0.075, "relaxation_settled": true, "thickest_mixed_layer_angstrom": 7.1, "contact_atoms": 25, "contact_atoms_over_3.6_angstrom_from_the_semiconductors": 1, "structure_from_the_learned_potential": {"lattice_angstrom": [[4.002, 8.005, 0.0], [-8.005, 4.002, 0.0], [-0.08, 1.731, 35.908]], "species": ["Te", "Te", "Na", "Na", "Na", "Na", "Na", "Na", "Te", "Te", "Te", "Te", "Te", "Be", "Be", "Be", "Be", "Be", "Te", "Te", "Te", "Te", "Te", "Be", "Be", "Be", "Be", "Be", "Te", "Te", "Te", "Te", "Te", "Be", "Be", "Be", "Be", "Be", "Te", "Te", "Te", "Te", "Te", "Be", "Be", "Be", "Be", "Be", "Te", "Te", "Te", "Te", "Te", "Be", "Be", "Be", "Be", "Be", "Te", "Te", "Te", "Te", "Te", "Be", "Be", "Be", "Be", "Be", "Te", "Te", "Te", "Te", "Te", "Be", "Be", "Be", "Be", "Be", "Te", "Te", "Te", "Te", "Te", "Be", "Be", "Be", "Na", "Na", "Be", "Te", "Te", "Te", "Be", "Te", "Na", "Te", "Na", "Na", "Na", "Na", "Te", "Te", "Na", "Na", "Na", "Na", "Na", "Na", "Na", "Na", "Na", "Na", "Na", "Na"], "cartesian_positions_angstrom": [[-6.018, 3.635, -15.764], [2.134, 4.299, -15.786], [0.108, 1.918, -14.619], [1.97, 8.023, -12.03], [-2.003, 4.006, -12.167], [-5.974, 3.967, -12.392], [-6.008, 8.04, -12.455], [-1.969, 8.005, -12.287], [0.034, 2.006, -11.404], [-0.006, 10.026, -11.363], [-3.996, 9.99, -11.329], [-4.018, 6.024, -11.408], [0.006, 5.979, -11.391], [-1.997, 2.011, -9.886], [-5.995, 6.006, -9.907], [1.982, 5.967, -9.877], [-1.983, 10.023, -9.869], [-1.998, 6.016, -9.912], [2.001, 3.985, -8.481], [2.004, 8.002, -8.497], [-1.998, 4.008, -8.508], [-6.0, 4.014, -8.488], [-1.998, 8.002, -8.497], [-4.001, 4.003, -7.072], [-0.002, 4.002, -7.068], [0.0, 8.006, -7.068], [-3.998, 8.0, -7.068], [-8.001, 4.006, -7.068], [0.001, 10.009, -5.668], [-4.0, 6.0, -5.66], [-4.001, 10.003, -5.665], [-0.002, 1.999, -5.66], [0.002, 5.998, -5.664], [2.001, 6.004, -4.245], [-2.001, 2.001, -4.245], [-2.001, 6.004, -4.245], [-2.001, 10.006, -4.245], [-6.004, 6.004, -4.245], [2.001, 8.005, -2.83], [-2.001, 4.002, -2.83], [-2.001, 8.005, -2.83], [-6.004, 4.002, -2.83], [-6.004, 8.005, -2.83], [-4.002, 8.005, -1.415], [0.0, 0.0, -1.415], [0.0, 4.002, -1.415], [0.0, 8.005, -1.415], [-4.002, 4.002, -1.415], [-4.002, 10.006, 0.0], [0.0, 2.001, 0.0], [0.0, 6.004, 0.0], [0.0, 10.006, 0.0], [-4.002, 6.004, 0.0], [-2.001, 6.004, 1.415], [-2.001, 10.006, 1.415], [-6.004, 6.004, 1.415], [2.001, 6.004, 1.415], [-2.001, 2.001, 1.415], [-2.001, 8.005, 2.83], [-6.004, 4.002, 2.83], [-6.004, 8.005, 2.83], [2.001, 8.005, 2.83], [-2.001, 4.002, 2.83], [0.0, 4.002, 4.245], [0.0, 8.005, 4.245], [-4.002, 4.002, 4.245], [-4.002, 8.005, 4.245], [4.002, 8.005, 4.245], [-0.038, 5.989, 5.672], [0.031, 10.002, 5.664], [-3.989, 6.015, 5.667], [-4.007, 9.999, 5.694], [0.002, 2.003, 5.686], [-5.99, 5.97, 7.026], [-1.948, 9.993, 7.047], [-2.02, 6.003, 7.093], [1.93, 6.066, 7.043], [-1.983, 2.005, 7.09], [-5.862, 4.015, 8.413], [-1.944, 4.021, 8.637], [-2.085, 7.933, 8.595], [-6.0, 7.976, 8.598], [1.849, 8.042, 8.508], [0.064, 4.705, 9.699], [-4.053, 3.887, 9.962], [-0.091, 8.078, 9.934], [-3.988, 10.253, 9.08], [0.06, 1.367, 10.21], [-4.049, 7.702, 10.164], [-0.058, 9.949, 11.39], [-4.254, 5.725, 11.488], [0.101, 6.148, 11.681], [2.355, 6.958, 12.265], [-3.916, 9.471, 11.946], [-1.882, 3.758, 12.154], [-0.756, 0.854, 13.53], [-1.903, 11.63, 13.16], [-2.479, 7.241, 13.472], [-6.195, 7.517, 13.014], [0.474, 9.447, 14.367], [-4.704, 6.965, 15.665], [-1.623, 10.422, 16.227], [-7.069, 5.179, 16.231], [-4.002, 4.569, 17.7], [-4.404, 9.955, 15.116], [-2.145, 7.686, 17.369], [1.774, 9.363, 18.806], [-2.752, 10.459, 19.17], [-0.53, 4.978, 18.406], [-5.469, 7.705, 18.357], [-0.441, 7.728, 21.051], [-4.114, 7.666, 21.282], [-3.768, 3.626, 21.247], [-8.385, 4.08, 21.602]]}, "structure_relaxed_in_r2scan": {"lattice_angstrom": [[4.002, 8.005, 0.0], [-8.005, 4.002, 0.0], [-0.023, 1.685, 36.031]], "species": ["Te", "Te", "Na", "Na", "Na", "Na", "Na", "Na", "Te", "Te", "Te", "Te", "Te", "Be", "Be", "Be", "Be", "Be", "Te", "Te", "Te", "Te", "Te", "Be", "Be", "Be", "Be", "Be", "Te", "Te", "Te", "Te", "Te", "Be", "Be", "Be", "Be", "Be", "Te", "Te", "Te", "Te", "Te", "Be", "Be", "Be", "Be", "Be", "Te", "Te", "Te", "Te", "Te", "Be", "Be", "Be", "Be", "Be", "Te", "Te", "Te", "Te", "Te", "Be", "Be", "Be", "Be", "Be", "Te", "Te", "Te", "Te", "Te", "Be", "Be", "Be", "Be", "Be", "Te", "Te", "Te", "Te", "Te", "Be", "Be", "Be", "Na", "Na", "Be", "Te", "Te", "Te", "Be", "Te", "Na", "Te", "Na", "Na", "Na", "Na", "Te", "Te", "Na", "Na", "Na", "Na", "Na", "Na", "Na", "Na", "Na", "Na", "Na", "Na"], "cartesian_positions_angstrom": [[-5.981, 3.608, -15.684], [2.202, 4.213, -15.781], [0.081, 1.96, -14.759], [1.934, 8.04, -12.193], [-1.983, 3.993, -12.312], [-5.971, 3.961, -12.46], [-6.006, 8.018, -12.514], [-1.964, 8.01, -12.422], [0.033, 1.989, -11.392], [-0.013, 10.031, -11.33], [-4.011, 9.994, -11.349], [-4.004, 6.017, -11.4], [0.004, 5.982, -11.357], [-1.992, 2.008, -9.895], [-5.99, 6.005, -9.915], [1.989, 5.981, -9.886], [-2.005, 10.019, -9.881], [-2.0, 6.011, -9.915], [2.006, 3.991, -8.477], [2.007, 8.004, -8.486], [-1.998, 4.009, -8.487], [-6.005, 4.013, -8.48], [-2.006, 8.005, -8.486], [-4.002, 4.001, -7.073], [0.003, 4.004, -7.072], [0.0, 8.007, -7.077], [-4.0, 8.002, -7.067], [-8.003, 4.007, -7.068], [-0.0, 10.005, -5.658], [-4.001, 6.0, -5.655], [-4.002, 10.007, -5.657], [-0.002, 2.005, -5.655], [0.001, 6.005, -5.659], [2.001, 6.004, -4.245], [-2.001, 2.001, -4.245], [-2.001, 6.004, -4.245], [-2.001, 10.006, -4.245], [-6.004, 6.004, -4.245], [2.001, 8.005, -2.83], [-2.001, 4.002, -2.83], [-2.001, 8.005, -2.83], [-6.004, 4.002, -2.83], [-6.004, 8.005, -2.83], [-4.002, 8.005, -1.415], [0.0, 0.0, -1.415], [0.0, 4.002, -1.415], [0.0, 8.005, -1.415], [-4.002, 4.002, -1.415], [-4.002, 10.006, 0.0], [0.0, 2.001, 0.0], [0.0, 6.004, 0.0], [0.0, 10.006, 0.0], [-4.002, 6.004, 0.0], [-2.001, 6.004, 1.415], [-2.001, 10.006, 1.415], [-6.004, 6.004, 1.415], [2.001, 6.004, 1.415], [-2.001, 2.001, 1.415], [-2.001, 8.005, 2.83], [-6.004, 4.002, 2.83], [-6.004, 8.005, 2.83], [2.001, 8.005, 2.83], [-2.001, 4.002, 2.83], [0.0, 4.002, 4.245], [0.0, 8.005, 4.245], [-4.002, 4.002, 4.245], [-4.002, 8.005, 4.245], [4.002, 8.005, 4.245], [-0.026, 5.999, 5.668], [0.026, 10.004, 5.654], [-3.989, 6.022, 5.649], [-4.015, 10.008, 5.676], [0.001, 2.006, 5.669], [-5.982, 6.012, 7.038], [-1.958, 9.998, 7.044], [-2.021, 5.997, 7.097], [1.941, 6.062, 7.079], [-1.986, 2.031, 7.105], [-5.868, 4.024, 8.38], [-1.926, 4.034, 8.574], [-2.074, 7.947, 8.573], [-6.006, 8.006, 8.565], [1.868, 8.067, 8.513], [0.081, 4.299, 9.971], [-4.01, 3.873, 9.886], [-0.081, 8.092, 9.952], [-3.979, 10.268, 9.162], [0.146, 1.362, 10.369], [-4.074, 7.686, 10.14], [-0.11, 9.99, 11.354], [-4.223, 5.688, 11.418], [0.094, 6.209, 11.572], [2.31, 6.902, 12.233], [-3.946, 9.403, 11.959], [-1.794, 3.66, 12.125], [-0.85, 0.794, 13.47], [-1.955, 11.636, 13.19], [-2.496, 7.114, 13.499], [-6.296, 7.447, 12.901], [0.463, 9.43, 14.541], [-4.766, 6.962, 15.655], [-1.778, 10.533, 16.221], [-7.277, 5.299, 16.155], [-3.936, 4.557, 17.535], [-4.586, 9.973, 15.159], [-2.119, 7.706, 17.154], [1.762, 9.356, 18.79], [-2.69, 10.449, 19.212], [-0.45, 5.062, 18.204], [-5.528, 7.579, 18.413], [-0.341, 7.641, 20.992], [-3.961, 7.534, 21.341], [-3.65, 3.555, 21.266], [-8.438, 4.136, 21.63]]}}, {"contact_face": "(110)", "contact_strains_percent": [-4.3, -5.2], "area_angstrom2": 80.1, "formula": "Be40Na33Te48", "electron_barrier_eV": 0.49, "hole_barrier_eV": 1.92, "interface_energy_J_per_m2": -1.59, "rough_electron_barriers_at_the_semiconductors_upper_and_lower_faces_from_the_field_in_its_middle_eV": [0.25, 0.73], "k_mesh": [6, 2, 1], "largest_force_eV_per_angstrom": 0.115, "relaxation_settled": true, "thickest_mixed_layer_angstrom": 5.1, "contact_atoms": 33, "contact_atoms_over_3.6_angstrom_from_the_semiconductors": 8, "structure_from_the_learned_potential": {"lattice_angstrom": [[4.002, 4.002, 0.0], [-12.007, 8.005, 0.0], [2.599, -5.129, 40.241]], "species": ["Te", "Te", "Na", "Na", "Na", "Na", "Na", "Na", "Te", "Te", "Te", "Te", "Be", "Be", "Be", "Be", "Be", "Te", "Te", "Te", "Te", "Te", "Be", "Be", "Be", "Be", "Be", "Te", "Te", "Te", "Te", "Te", "Be", "Be", "Be", "Be", "Be", "Te", "Te", "Te", "Te", "Te", "Be", "Be", "Be", "Be", "Be", "Te", "Te", "Te", "Te", "Te", "Be", "Be", "Be", "Be", "Be", "Te", "Te", "Te", "Te", "Te", "Be", "Be", "Be", "Be", "Be", "Te", "Te", "Te", "Te", "Te", "Be", "Be", "Be", "Be", "Be", "Te", "Te", "Te", "Te", "Te", "Be", "Be", "Be", "Be", "Be", "Te", "Na", "Te", "Te", "Te", "Na", "Na", "Na", "Na", "Na", "Te", "Te", "Te", "Na", "Na", "Na", "Na", "Na", "Na", "Na", "Na", "Na", "Na", "Na", "Na", "Na", "Na", "Na", "Na", "Na", "Na", "Na", "Na", "Na"], "cartesian_positions_angstrom": [[-1.026, 3.085, -15.486], [-8.041, 10.043, -14.346], [-11.132, 9.016, -14.437], [1.453, 4.16, -13.535], [-5.858, 8.249, -12.563], [-2.041, 3.922, -12.622], [-5.968, 4.092, -12.414], [-8.281, 10.598, -11.198], [-3.991, 6.109, -11.512], [0.012, 5.898, -11.494], [-8.049, 6.438, -11.432], [0.076, 1.685, -11.461], [-5.913, 6.06, -10.0], [-1.982, 5.99, -10.016], [-2.049, 1.96, -10.03], [-5.393, 10.069, -9.562], [1.33, 1.948, -9.527], [-5.985, 4.023, -8.607], [-2.005, 3.977, -8.595], [-5.972, 8.031, -8.525], [1.992, 3.986, -8.522], [-10.017, 8.005, -8.368], [-3.995, 4.003, -7.14], [-3.926, 8.0, -7.091], [-0.067, 4.014, -7.089], [3.941, 3.967, -6.988], [-7.945, 8.034, -7.005], [-0.013, 2.008, -5.675], [-7.988, 6.0, -5.679], [-8.006, 9.997, -5.631], [-0.006, 6.015, -5.698], [-3.995, 5.996, -5.702], [-6.004, 10.006, -4.245], [-2.001, 6.004, -4.245], [-6.004, 6.004, -4.245], [2.001, 2.001, -4.245], [-2.001, 2.001, -4.245], [-10.006, 8.005, -2.83], [-2.001, 8.005, -2.83], [-6.004, 8.005, -2.83], [2.001, 4.002, -2.83], [-2.001, 4.002, -2.83], [-4.002, 8.005, -1.415], [0.0, 4.002, -1.415], [-4.002, 4.002, -1.415], [-8.005, 8.005, -1.415], [4.002, 4.002, -1.415], [-8.005, 6.004, 0.0], [0.0, 6.004, 0.0], [-4.002, 6.004, 0.0], [-8.005, 10.006, 0.0], [0.0, 2.001, 0.0], [-2.001, 6.004, 1.415], [2.001, 2.001, 1.415], [-2.001, 2.001, 1.415], [-6.004, 6.004, 1.415], [-6.004, 10.006, 1.415], [-2.001, 8.005, 2.83], [2.001, 4.002, 2.83], [-2.001, 4.002, 2.83], [-6.004, 8.005, 2.83], [-10.006, 8.005, 2.83], [0.0, 4.002, 4.245], [-8.005, 8.005, 4.245], [4.002, 4.002, 4.245], [-4.002, 4.002, 4.245], [-4.002, 8.005, 4.245], [0.003, 5.999, 5.693], [-8.009, 10.014, 5.679], [0.012, 2.0, 5.661], [-4.015, 5.994, 5.677], [-8.011, 6.001, 5.657], [-6.026, 5.974, 7.069], [-1.969, 2.016, 7.051], [-5.999, 10.023, 7.063], [-2.027, 6.084, 7.038], [-10.017, 9.92, 7.046], [2.057, 4.021, 8.528], [-5.99, 3.977, 8.55], [-6.06, 8.006, 8.509], [-1.925, 3.978, 8.55], [-9.964, 7.991, 8.528], [-4.022, 8.65, 9.497], [0.058, 4.0, 9.955], [-7.926, 11.872, 9.929], [-8.004, 8.084, 10.02], [-2.186, 2.094, 10.143], [-0.061, 1.92, 11.316], [-4.022, 5.43, 10.368], [-7.881, 6.002, 11.4], [-8.04, 10.033, 11.505], [-0.081, 5.938, 11.584], [-9.891, 7.871, 12.841], [1.867, 3.761, 13.019], [-6.083, 8.067, 12.998], [-1.713, 3.837, 13.016], [-2.223, 7.902, 12.606], [-4.022, 5.714, 13.865], [-0.066, 3.709, 15.726], [-8.211, 7.863, 15.533], [-4.017, 2.649, 14.794], [-2.629, 5.637, 16.602], [-6.19, 5.69, 16.162], [-6.087, 9.733, 16.637], [-10.066, 9.705, 17.029], [2.338, 5.326, 17.224], [-0.601, 4.23, 18.824], [-4.553, 3.999, 19.27], [-4.066, 7.613, 19.29], [-7.83, 7.388, 19.384], [-7.596, 11.182, 19.749], [1.404, 2.17, 20.846], [-2.213, 1.797, 21.011], [-2.226, 5.728, 21.677], [-6.044, 5.505, 22.634], [-5.635, 9.166, 21.903], [-8.848, 8.386, 23.422], [3.537, 4.024, 23.715], [-0.043, 3.608, 23.688], [-3.676, 3.232, 23.823], [-2.191, 5.812, 25.794]]}, "structure_relaxed_in_r2scan": {"lattice_angstrom": [[4.002, 4.002, 0.0], [-12.007, 8.005, 0.0], [2.546, -5.092, 40.354]], "species": ["Te", "Te", "Na", "Na", "Na", "Na", "Na", "Na", "Te", "Te", "Te", "Te", "Be", "Be", "Be", "Be", "Be", "Te", "Te", "Te", "Te", "Te", "Be", "Be", "Be", "Be", "Be", "Te", "Te", "Te", "Te", "Te", "Be", "Be", "Be", "Be", "Be", "Te", "Te", "Te", "Te", "Te", "Be", "Be", "Be", "Be", "Be", "Te", "Te", "Te", "Te", "Te", "Be", "Be", "Be", "Be", "Be", "Te", "Te", "Te", "Te", "Te", "Be", "Be", "Be", "Be", "Be", "Te", "Te", "Te", "Te", "Te", "Be", "Be", "Be", "Be", "Be", "Te", "Te", "Te", "Te", "Te", "Be", "Be", "Be", "Be", "Be", "Te", "Na", "Te", "Te", "Te", "Na", "Na", "Na", "Na", "Na", "Te", "Te", "Te", "Na", "Na", "Na", "Na", "Na", "Na", "Na", "Na", "Na", "Na", "Na", "Na", "Na", "Na", "Na", "Na", "Na", "Na", "Na", "Na", "Na"], "cartesian_positions_angstrom": [[-1.058, 3.046, -15.446], [-8.032, 10.026, -14.45], [-11.101, 8.999, -14.434], [1.451, 4.226, -13.618], [-5.84, 8.208, -12.699], [-2.035, 3.931, -12.648], [-6.031, 4.131, -12.662], [-8.148, 10.558, -11.384], [-3.991, 6.09, -11.433], [-0.008, 5.927, -11.439], [-8.034, 6.396, -11.381], [0.054, 1.714, -11.403], [-5.958, 6.05, -9.991], [-1.996, 6.006, -9.993], [-2.037, 1.955, -10.018], [-5.549, 10.049, -9.632], [1.445, 1.948, -9.554], [-5.999, 4.024, -8.555], [-2.006, 3.978, -8.556], [-5.973, 8.014, -8.483], [1.976, 3.998, -8.481], [-10.011, 7.994, -8.367], [-4.002, 4.004, -7.132], [-3.953, 7.998, -7.085], [-0.057, 4.011, -7.082], [3.954, 3.981, -7.016], [-7.954, 8.023, -7.027], [-0.013, 2.006, -5.654], [-7.991, 5.999, -5.656], [-8.006, 10.002, -5.621], [-0.009, 6.014, -5.67], [-3.992, 5.994, -5.669], [-6.004, 10.006, -4.245], [-2.001, 6.004, -4.245], [-6.004, 6.004, -4.245], [2.001, 2.001, -4.245], [-2.001, 2.001, -4.245], [-10.006, 8.005, -2.83], [-2.001, 8.005, -2.83], [-6.004, 8.005, -2.83], [2.001, 4.002, -2.83], [-2.001, 4.002, -2.83], [-4.002, 8.005, -1.415], [0.0, 4.002, -1.415], [-4.002, 4.002, -1.415], [-8.005, 8.005, -1.415], [4.002, 4.002, -1.415], [-8.005, 6.004, 0.0], [0.0, 6.004, 0.0], [-4.002, 6.004, 0.0], [-8.005, 10.006, 0.0], [0.0, 2.001, 0.0], [-2.001, 6.004, 1.415], [2.001, 2.001, 1.415], [-2.001, 2.001, 1.415], [-6.004, 6.004, 1.415], [-6.004, 10.006, 1.415], [-2.001, 8.005, 2.83], [2.001, 4.002, 2.83], [-2.001, 4.002, 2.83], [-6.004, 8.005, 2.83], [-10.006, 8.005, 2.83], [0.0, 4.002, 4.245], [-8.005, 8.005, 4.245], [4.002, 4.002, 4.245], [-4.002, 4.002, 4.245], [-4.002, 8.005, 4.245], [0.005, 6.002, 5.672], [-8.008, 10.013, 5.657], [0.017, 1.996, 5.641], [-4.013, 6.0, 5.655], [-8.01, 6.006, 5.642], [-6.025, 5.989, 7.057], [-1.962, 2.005, 7.044], [-5.998, 10.018, 7.055], [-2.024, 6.096, 7.036], [-10.009, 9.948, 7.058], [2.062, 4.004, 8.467], [-5.966, 4.005, 8.482], [-6.051, 8.013, 8.472], [-1.93, 3.987, 8.508], [-9.961, 7.987, 8.502], [-3.997, 8.545, 9.509], [0.082, 4.022, 9.897], [-7.95, 11.889, 9.892], [-7.99, 8.065, 10.001], [-2.205, 2.293, 10.259], [-0.06, 1.95, 11.25], [-4.128, 5.362, 10.594], [-7.848, 5.984, 11.333], [-8.051, 10.046, 11.447], [-0.115, 5.921, 11.518], [-9.867, 7.831, 12.874], [1.848, 3.762, 13.124], [-6.087, 8.012, 13.095], [-1.702, 3.832, 13.154], [-2.286, 7.874, 12.807], [-4.042, 5.65, 13.867], [-0.013, 3.716, 15.692], [-8.208, 7.781, 15.436], [-3.962, 2.808, 15.358], [-2.693, 5.701, 16.752], [-6.184, 5.702, 16.357], [-6.184, 9.766, 16.729], [-10.013, 9.642, 17.07], [2.454, 5.254, 17.334], [-0.54, 4.208, 18.874], [-4.525, 3.951, 19.361], [-4.108, 7.635, 19.383], [-7.892, 7.463, 19.428], [-7.654, 11.262, 19.724], [1.426, 2.163, 20.859], [-2.206, 1.8, 21.01], [-2.163, 5.684, 21.657], [-5.943, 5.425, 22.638], [-5.767, 9.255, 21.972], [-8.921, 8.404, 23.437], [3.536, 4.008, 23.594], [-0.058, 3.63, 23.601], [-3.595, 3.16, 23.895], [-2.118, 5.76, 25.785]]}}], "notes_on_the_results": {"notes": ["in cells 1, 2, 3 and 4 the two interfaces together are rich in the semiconductor's anions, as the search could choose among a face's endings and add atoms; a real contact with fewer to draw on could have another barrier", "in cell 2 none of the contact's atoms is clear of the semiconductor's, so the Fermi level is the reacted layer's, which needn't be a metal", "in all of its cells the two crystals have mixed, so the interface isn't abrupt: the barrier there is that of the mixed layer found, and not of the contact's own crystal and face, and the interface energy includes the heat of that reaction, as far as this thin cell and short search let it go", "the search could add or remove atoms at the chemical potentials given, as if from a reservoir, and the interface energy includes what that gained; had the two crystals been their only source, with pure elements left over, the same cells would give −1.39 J/m², or less if those elements reacted in turn", "in cells 2, 3 and 4 the thin contact has sheared, changed its structure or lost its order, as most atoms in its middle have left its crystal's sites, and the interface energy includes what that gained"]}, "run_times": ["structure search with the learned potential PET-MAD, 8 runs (91 to 145 atoms): 340 to 764 s each on 16 vCPUs (AMD EPYC).", "r²SCAN relaxation in our DFT code, 4 runs (96 to 121 atoms): 145 to 567 s each on 16 vCPUs (Intel Xeon).", "r²SCAN single point in our DFT code (96 atoms): 212 s on 16 vCPUs (AMD EPYC).", "r²SCAN single point in our DFT code, 3 runs (114 to 121 atoms): 113 to 821 s each on 16 vCPUs (AMD EPYC, Intel Xeon)."]}